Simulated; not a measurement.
{"formula": "Ni4Sb3As", "space_group": "P-6m2", "property": "relaxed structure and formation energy", "method": {"name": "r²SCAN", "program": "dft", "known_error": "On compounds other than oxides and halides in our tests, it missed measured formation enthalpies by 0.06 eV per atom and volumes by 1.6% on average. Its competing phases and elements may have used any of our builds. Put on one zero, their energies agreed within 0.13 meV per atom in nine of ten, but about one magnetic run in fifty ended in another state."}, "notes": ["A learned potential took the relaxation's first steps, and DFT finished it. No distortion of lower symmetry was looked for, except any that an order of spins or orbitals brings, so the crystal may be unstable against one.", "The values with spin–orbit coupling rest on a further run, with no atom moved. All the others leave it out.", "The hull is built from a list of measured and predicted phases of these elements, in the same method. Most of those were relaxed by a learned potential and then loosely by DFT, which in a few left the potential's cell as it was.", "In our tests the cohesive energies of 22 transition metals missed by 0.4 eV per atom on average, and a compound carries its elements' errors in proportion.", "The states at the Fermi level are averaged over about 0.1 eV.", "A label such as Ni1 counts that element's sites, in the structure's order.", "Our list of phases has no other structure of this formula, so none was compared."], "values": {"formation_energy_eV_per_atom": -0.237, "energy_above_hull_meV_per_atom": 29, "cohesive_energy_eV_per_atom": 3.88, "band_gap_eV": 0.0, "states_at_fermi_level_per_eV_per_atom": 0.47, "unenhanced_sommerfeld_coefficient_mJ_per_K2_per_mol_of_atoms": 1.1, "density_g_per_cm3": 8.53, "volume_Å3_per_atom": 16.42, "magnetic_order": "none", "formation_energy_with_spin_orbit_eV_per_atom": -0.234, "band_gap_with_spin_orbit_eV": 0.0, "states_at_fermi_level_with_spin_orbit_per_eV_per_atom": 0.47, "dimensions_of_bonding": 3, "is_polar": false, "nearest_neighbours_Å": {"Ni–Ni": 2.41, "Ni–As": 2.53, "Ni–Sb": 2.57}, "neighbours": {"Ni1": "6 Sb (3 at 2.58 and 3 at 2.59 Å) and 2 Ni at 2.60 Å", "Ni2": "2 Ni at 2.41 and 2.60 Å, 3 As at 2.53 Å and 3 Sb at 2.57 Å", "Sb1": "6 Ni at 2.58 Å", "Sb2": "6 Ni (3 at 2.57 and 3 at 2.59 Å)", "As": "6 Ni at 2.53 Å"}, "shortest_distances_of_other_pairs_Å": {"Sb–Sb": 3.43}, "lowest_mixture_of_other_formulas": [{"formula": "NiSb", "space_group": "P6_3/mmc", "share_of_atoms": 0.75, "formation_energy_eV_per_atom": -0.255, "structure_is_from": "the Materials Project"}, {"formula": "Ni11As8", "space_group": "P4_12_12", "share_of_atoms": 0.17, "formation_energy_eV_per_atom": -0.309, "structure_is_from": "the Materials Project"}, {"formula": "NiAs2", "space_group": "Pnnm", "share_of_atoms": 0.08, "formation_energy_eV_per_atom": -0.28, "structure_is_from": "the Materials Project"}], "energy_above_that_mixture_meV_per_atom": 29}, "structure": {"cell": {"a": 3.855, "c": 10.201}, "sites": [["Ni", "2g", 0, 0, 0.1273], ["Ni", "2g", 0, 0, 0.3817], ["Sb", "1c", "1/3", "2/3", 0], ["Sb", "2i", "2/3", "1/3", 0.2564], ["As", "1d", "1/3", "2/3", 0.5]], "relaxed_in": "r²SCAN", "before_relaxation": {"source": "a calculated one, made by putting other elements into a structure from the Materials Project or the Crystallography Open Database and relaxing it with the learned potential PET-OMat", "space_group": "P-6m2", "cell": {"a": 3.882, "c": 10.291}, "sites": [["Ni", "2g", 0, 0, 0.1277], ["Ni", "2g", 0, 0, 0.3815], ["Sb", "1c", "1/3", "2/3", 0], ["Sb", "2i", "2/3", "1/3", 0.2576], ["As", "1d", "1/3", "2/3", 0.5]]}}, "notes_on_the_results": {"notes": ["Through its 3 As, Ni2 shares a face with 1 Ni, and corners with 12 Ni (Ni–As–Ni 99 to 128°). That count leaves out Sb.", "The formation energy is relative to ferromagnetic fcc Ni, rhombohedral Sb and black As (not its usual form).", "No lower state came from starting with parallel or opposed spins."]}, "run_times": {"relaxation_and_ground_state": ["The learned potential PET-OMat, first guess at the structure, which DFT may not use (8 atoms): 7 s on 4 vCPUs (AMD EPYC).", "r²SCAN single point, 9 runs: from 9 s (8 atoms, 400 k-points, light settings) to 37 s (16 atoms, 162 k-points, spin-polarised, light settings) on 4 vCPUs (AMD EPYC), summing to 2.5 min.", "r²SCAN single point, 2 runs (16 atoms, 200 k-points, spin-polarised, light settings): 24 to 28 s each on 16 vCPUs (AMD EPYC).", "r²SCAN relaxation (8 atoms, 400 k-points, 5 steps): 20 s on 4 vCPUs (AMD EPYC).", "r²SCAN single point with band energies (8 atoms, 400 k-points, bands at 156 k-points): 27 s on 4 vCPUs (AMD EPYC).", "r²SCAN single point with density of states (8 atoms, 192 k-points, 1,536-point k-mesh for the density of states): 23 s on 4 vCPUs (AMD EPYC).", "r²SCAN+SOC single point with density of states (8 atoms, 192 k-points, 1,536-point k-mesh for the density of states): 21 s on 16 vCPUs (AMD EPYC).", "Together these used 35 vCPU-minutes."]}}